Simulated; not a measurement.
{"formula": "Ag3Br2Cl", "space_group": "P3m1", "property": "relaxed structure and formation energy", "method": {"name": "r²SCAN+rVV10", "program": "dft"}, "notes": ["A learned potential took the relaxation's first steps, and DFT finished it. No distortion of lower symmetry was looked for, except any that an order of spins or orbitals brings, so the crystal may be unstable against one.", "The hull is built from a list of measured and predicted phases of these elements, in the same method. Most of those were relaxed by a learned potential and then loosely by DFT, which in a few left the potential's cell as it was.", "In our tests the cohesive energies of 22 transition metals missed by 0.4 eV per atom on average, and a compound carries its elements' errors in proportion.", "A label such as Ag1 counts that element's sites, in the structure's order.", "The formation energy is relative to fcc Ag, solid Br₂ and Cl₂ molecules.", "Our list of phases has no other structure of this formula, so none was compared.", "r²SCAN+rVV10 puts Cu's and Ag's filled d levels too high, so such a compound's gap is typically 1 to 2 eV too narrow, and can close."], "values": {"formation_energy_eV_per_atom": -0.431, "energy_above_hull_meV_per_atom": 84, "cohesive_energy_eV_per_atom": 2.73, "band_gap_eV": 1.41, "gap_is_direct": true, "least_direct_gap_eV": 1.41, "density_g_per_cm3": 5.05, "volume_Å3_per_atom": 28.42, "magnetic_order": "none", "dimensions_of_bonding": 3, "is_polar": true, "nearest_neighbours_Å": {"Ag–Cl": 2.57, "Ag–Br": 2.67}, "neighbours": {"Ag1": "4 Br (1 at 2.67 and 3 at 2.68 Å) [AgBr₄ tetrahedron]", "Ag2": "3 Cl at 2.59 Å and 1 Br at 2.70 Å [AgCl₃Br tetrahedron, angles 105 to 113°]", "Ag3": "1 Cl at 2.57 Å and 3 Br at 2.67 Å [AgClBr₃ tetrahedron]", "Br1": "4 Ag at 2.67 Å", "Br2": "4 Ag (3 at 2.68 and 1 at 2.70 Å)", "Cl": "4 Ag (1 at 2.57 and 3 at 2.59 Å)"}, "lowest_mixture_of_other_formulas": [{"formula": "AgBr", "space_group": "Fm-3m", "share_of_atoms": 0.667, "formation_energy_eV_per_atom": -0.436, "structure_is_from": "the Materials Project"}, {"formula": "AgCl", "space_group": "Fm-3m", "share_of_atoms": 0.333, "formation_energy_eV_per_atom": -0.673, "structure_is_from": "the Materials Project"}], "energy_above_that_mixture_meV_per_atom": 84}, "structure": {"cell": {"a": 4.319, "c": 10.555}, "sites": [["Ag", "1a", 0, 0, 0], ["Ag", "1b", "1/3", "2/3", 0.3479], ["Ag", "1c", "2/3", "1/3", 0.6556], ["Br", "1a", 0, 0, 0.7469], ["Br", "1b", "1/3", "2/3", 0.0925], ["Cl", "1c", "2/3", "1/3", 0.4125]], "relaxed_in": "r²SCAN+rVV10", "before_relaxation": {"source": "a calculated one from the Alexandria database", "space_group": "P3m1", "cell": {"a": 4.398, "c": 10.762}, "sites": [["Ag", "1a", 0, 0, 0], ["Ag", "1b", "1/3", "2/3", 0.3441], ["Ag", "1c", "2/3", "1/3", 0.6578], ["Br", "1a", 0, 0, 0.7469], ["Br", "1b", "1/3", "2/3", 0.09], ["Cl", "1c", "2/3", "1/3", 0.4141]]}}, "notes_on_the_results": {"notes": ["Through its 4 Br, Ag1 shares corners with 12 Ag (Ag–Br–Ag 108 to 111°). Through its 1 Br and 3 Cl, Ag2 shares corners with 12 Ag (Ag–Cl/Br–Ag 105 to 113°). Through its 3 Br and 1 Cl, Ag3 shares corners with 12 Ag (Ag–Cl/Br–Ag 105 to 111°).", "The relaxed crystal is itself among the listed phases, one from Alexandria.", "No moments survive from a start with parallel spins.", "The band gap is direct, at Γ."], "on_the_method": {"known_error": "On compounds with a large volume per atom in our tests, it missed measured formation enthalpies by 0.06 eV per atom and volumes by 1.7% on average. Its competing phases and elements may have used any of our builds. Put on one zero, their energies agreed within 0.13 meV per atom in nine of ten, but about one magnetic run in fifty ended in another state."}}, "run_times": {"relaxation_and_ground_state": ["The learned potential PET-MAD, first guess at the structure, which DFT may not use (6 atoms): 14 s on 4 vCPUs (Intel Xeon).", "r²SCAN+rVV10 single point, 2 runs (6 atoms): 8 s (81 k-points, spin-polarised) and 8 s (243 k-points) on 4 vCPUs (AMD EPYC).", "r²SCAN+rVV10 relaxation (6 atoms, 81 k-points, 4 steps): 15 s on 4 vCPUs (Intel Xeon).", "r²SCAN+rVV10 single point with band energies, 2 runs (6 atoms, 81 k-points): 9 s (bands at 57 k-points) and 10 s (bands at 4 k-points) on 4 vCPUs.", "Together these used 4.3 vCPU-minutes."]}}